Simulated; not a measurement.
{"formula": "Mn3SnO8", "space_group": "P6_3mc", "property": "band gap and magnetic moments under pressure", "method": {"name": "r²SCAN+U (U = 1.7 eV on Mn), from cells of slightly less and more volume with the shape and atoms relaxed, at 0 K", "program": "dft", "known_error": "In our tests of r²SCAN on nine mostly stiff crystals without moments, the gap's dE/d ln V was on average 1.0 eV from the measured one and its dE/dP 7 meV per GPa, though a soft crystal's error per GPa can be many times that, and those tests say nothing of a magnet's slopes."}, "notes": ["The slopes leave out spin–orbit coupling, which can change them.", "The remaining notes are on the crystal's structure and ground state.", "In our tests on oxides, the gap in r²SCAN with a U missed measured ones by 0.5 eV on average, and was about as often too wide as too narrow.", "r²SCAN+U can choose the wrong magnetic order, or give one to a crystal that really has none."], "structure": {"cell": {"a": 5.716, "c": 9.307}, "sites": [["Mn", "6c", 0.1676, 0.8324, 0], ["Sn", "2b", "1/3", "2/3", 0.2787], ["O", "2a", 0, 0, 0.1002], ["O", "2b", "1/3", "2/3", 0.8954], ["O", "6c", 0.1589, 0.8411, 0.3914], ["O", "6c", 0.483, 0.517, 0.1156]], "relaxed_in": "r²SCAN+U (U = 1.7 eV on Mn)", "starting_structure": "a calculated one from the Alexandria database"}, "values": {"gap_slope_with_pressure_meV_per_GPa": 29.0, "gap_slope_with_log_volume_eV": -4.12, "least_direct_gap_slope_with_log_volume_eV": -4.72, "log_moment_slope_with_log_volume": 0.44, "hydrostatic_bulk_modulus_GPa": 142}, "ground_state": {"method": "r²SCAN+U", "program": "dft", "energy_above_hull_meV_per_atom": 65, "band_gap_eV": 2.1, "band_gap_with_spin_orbit_eV": 2.1, "magnetic_order": "ferromagnetic"}, "notes_on_the_results": {"notes": ["With 2% less and more volume (steps of 0.02 in ln V), and the shape and atoms relaxed, in the same magnetic order, the pressure changes by +2.96 and −2.73 GPa, which is a bulk modulus of 142 GPa. Each 1% of volume changes a by 0.27% and c by 0.46%.", "The r²SCAN+U gap changes by +81 meV when squeezed and by −83 meV when stretched, so dE/d ln V is −4.12 eV and dE/dP is 29.0 meV per GPa.", "The least direct gap changes by +93 meV when squeezed and by −96 meV when stretched, so its dE/d ln V is −4.72 eV and its dE/dP is 33.1 meV per GPa.", "The integral of the spin density's size, which is 0.83 μB per atom, changes by −0.84% when squeezed and by +0.91% when stretched, so d ln m/d ln V is 0.44. The net moment doesn't change."]}, "run_times": {"this_property": ["r²SCAN+U relaxation in a fixed cell, 5 runs (24 atoms, 196 k-points, spin-polarised): from 30 s (2 steps) to 64 s (5 steps) on 16 vCPUs (AMD EPYC), summing to 3.5 min.", "r²SCAN+U single point with band energies, 3 runs (24 atoms, 196 k-points, spin-polarised): from 20 s (bands at 33 k-points) to 35 s (bands at 37 k-points) on 16 vCPUs (AMD EPYC), summing to 84 s.", "Together these used 79 vCPU-minutes."]}}